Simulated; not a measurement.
{"formula": "GeSbTe3", "space_group": "R3m", "property": "electron–phonon coupling and superconductivity", "method": {"name": "Harmonic phonons and their coupling to the electrons by linear response in PBEsol, with spin–orbit coupling, and then the isotropic Eliashberg equations, with an assumed μ* of 0.13, the conventional value (arXiv:cond-mat/9604124), which we take at the phonons' root mean square energy", "program": "dft", "known_error": "In our tests on 11 heavy superconductors it gave 0.4 to 3.4 times the measured transition temperatures, and typically 0.8 times."}, "notes": ["The mesh of phonons stands for a supercell 14 Å wide. The electrons' smearing of 0.4 eV, with which the phonons were calculated, can hide a weak charge-density wave. For the sums over the Fermi surface, the phonons and their coupling were interpolated onto a much denser mesh.", "Our own script gets the gap at 0 K, which is Δ and not 2Δ, from the isotropic transition by Mitrović's fit, the coherence length from that gap, and the penetration depth from λ and the plasma energy, as means over directions for a crystal without defects.", "It's in PBEsol since we don't run r²SCAN's linear response with spin–orbit coupling."], "caution": "Some of these results are doubtful; see the notes after them.", "structure": {"cell": {"a": 4.106, "c": 30.9}, "sites": [["Ge", "3a", 0, 0, 0], ["Sb", "3a", 0, 0, 0.2049], ["Te", "3a", 0, 0, 0.3815], ["Te", "3a", 0, 0, 0.6012], ["Te", "3a", 0, 0, 0.8127]], "relaxed_in": "r²SCAN+rVV10", "starting_structure": "a calculated one from the Materials Project"}, "values": {"electron_phonon_coupling_lambda": 0.59, "lambda_by_the_element_that_moves": {"Ge": 0.1, "Sb": 0.12, "Te": 0.37}, "three_lowest_branches_share_of_lambda_percent": 39, "most_strongly_coupled_share_of_the_zone_that_gives_half_of_lambda_percent": 41, "superconducting_temperature_K": 1.1, "superconducting_temperature_at_other_mu_star_K": {"0.10": 1.7, "0.16": 0.68}, "superconducting_temperature_anisotropic_K": 1.2, "superconducting_temperature_by_mcmillans_formula_K": 1.3, "superconducting_temperature_by_allen_and_dynes_formula_K": 1.4, "superconducting_gap_meV": 0.17, "gap_spread_percent": 42, "london_penetration_depth_nm": 52, "coherence_length_nm": 530, "sommerfeld_coefficient_with_phonon_enhancement_mJ_per_K2_per_mol_of_formula_units": 9.9, "states_of_both_spins_at_fermi_level_per_eV_per_atom": 0.53, "plasma_energy_eV": 4.8, "root_mean_square_fermi_speed_1e6_m_per_s": 0.69, "coupling_weighted_logarithmic_mean_phonon_energy_meV": 7.7, "coupling_weighted_root_mean_square_phonon_energy_meV": 10, "lambda_times_mean_square_phonon_energy_meV2": 62, "phonon_energy_below_which_half_of_lambda_lies_meV": 8.3, "highest_phonon_energy_meV": 22}, "ground_state": {"method": "r²SCAN+rVV10", "program": "dft", "energy_above_hull_meV_per_atom": 44, "magnetic_order": "none"}, "notes_on_the_results": {"notes": ["The values aren't for the structure given, but for the one to which it relaxes again in PBEsol without dispersion forces or spin–orbit coupling, where its volume is 4.4% smaller, its cell's proportions change by 4% and its atoms move by up to 0.14 Å.", "The anisotropic transition temperature is from equations that let the gap vary over the Fermi surface, and follow the density of states away from the Fermi level. At a quarter of that temperature, the middle 90% of the states at the Fermi level have gaps of 0.15 to 0.22 meV, a spread of 42% of their mean.", "With an eighth of the points on the mesh for the Fermi surface, λ comes out 1% lower, and the transition within 0.1 K. The full mesh's density of states is within 3% of the converged one. The phonons' own mesh wasn't refined. At q = (0, 0, 1.5) and q = (0.5, 0, 0.5) in the reciprocal axes of the cell that is given, where a distortion would double the primitive cell, the phonons are merely interpolated, so an instability there could be missed.", "The remaining notes are on the crystal's structure and ground state.", "The crystal lies 44 meV per atom above another structure of this formula, one built by analogy with a form of SbSiTe₃, in space group R-3."]}, "run_times": {"this_property": ["PBEsol single point (5 atoms, 100 k-points): 4 s on 4 vCPUs (Intel Xeon 6975P-C).", "PBEsol relaxation, 2 runs (5 atoms): 23 s (338 k-points, 7 steps) and 27 s (722 k-points, 8 steps) on 4 vCPUs (Intel Xeon).", "PBEsol+SOC DFPT electron–phonon coupling with its ground state, Boltzmann resistivity and Eliashberg equations (5 atoms, 128 k-points, 16-point q-mesh, 3,456-point fine k- and q-mesh): 9.2 min on 60 vCPUs (AMD EPYC).", "Together these used 9.2 vCPU-hours."]}}